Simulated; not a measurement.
{"formula": "Ba3Si2As4", "space_group": "C2/c", "property": "point defect", "of": {"defect": "Se on As's site", "site": ["As", "8f", 0.2394, 0.4276, 0.2545]}, "method": {"name": "HSE06 supercell at one k-point, with the atoms held where r²SCAN+rVV10 left them after a search in PBEsol, and corrected for its size", "program": "VASP 6.6.1, with our DFT code for the band gap and the permittivities, and pydefect 0.10.1 for the correction", "known_error": "Twenty donors' levels were 0.13 eV from measured ones on average, but the eight deeper than 0.1 eV were 0.3 off and the worst 1.2."}, "notes": ["Only the nearest neighbours are listed, so longer bonds may be left out.", "A shallow level's depth isn't the hybrid's own, since the model takes its mass and permittivity from the study in r²SCAN."], "caution": "Some of these results are doubtful; see the notes after them.", "structure": {"cell": {"a": 9.566, "b": 17.481, "c": 7.718, "beta": 122.58}, "sites": [["Ba", "4e", 0, 0.0565, 0.25], ["Ba", "4e", 0, 0.5659, 0.25], ["Ba", "4e", 0, 0.8097, 0.25], ["Si", "8f", 0.148, 0.3186, 0.3435], ["As", "8f", 0.2394, 0.4276, 0.2545], ["As", "8f", 0.2455, 0.198, 0.2945]], "relaxed_in": "r²SCAN+rVV10", "starting_structure": "a measured one from the Crystallography Open Database"}, "values": {"host_band_gap_eV": 1.32, "stable_charges": [1, 0], "transition_levels": [{"charges": "+1/0", "above_valence_band_eV": 1.31, "below_conduction_band_eV": 0.02, "kind": "shallow donor"}]}, "ground_state": {"method": "r²SCAN+rVV10", "program": "our DFT code", "energy_above_hull_meV_per_atom": 0, "magnetic_order": "none"}, "notes_on_the_results": {"notes": ["Charges from +1 to −1 were calculated, in a supercell of 54 atoms whose images lie 10.9 Å apart. There, at one mean-value k-point, away from Γ, VASP relaxed ten defect structures with PBEsol, and then, with r²SCAN+rVV10, the best at each charge that the defect held. A relaxation stops, often at its first step in the second functional, once it is predicted to gain under 4 meV more in the first or 8 meV in the second, and that gain is counted. One that runs out of steps may have up to 50 meV left. The size correction (after Kumagai and Oba) uses a static permittivity of 16 to 21 by axis. Of two sites it is on the one that is lowest at a charge of +1, by 0.41 eV in PBEsol. Its other charges were started only there, and on another site its levels may differ.", "VASP then ran HSE06 on two of the defect's structures and on the perfect cell, with the atoms held. Those are the states that were stable in r²SCAN or might become so, and the hybrid hasn't tested any other charge. The valence-band top is the perfect cell's highest level, moved by r²SCAN's step from its k-point to the true top, and the gap of 1.3 eV is HSE06's by our DFT code.", "As the Fermi level rises through the gap, the defect's charge goes from +1 to 0. (+1/0) is shallow: no deeper state of its electron was found, and a hydrogen-like model with a calculated band mass of 0.4 free-electron masses binds it by roughly 0.017 eV. No negative state was found to be stable in the gap.", "Counting from the valence-band top, the study from r²SCAN+rVV10's energies, in the same gap, has (+1/0) shallow, about 0.017 eV from the conduction-band bottom by a hydrogen-like model.", "At a charge of +1, it has 1 Si at 2.40 Å, where As had 1 Si at 2.35 Å.", "In HSE06 some of the charge is in a band at a charge of 0, so that state is left out.", "At a charge of −1 the extra electrons spread widely from each of the search's usual starting structures that settled in PBEsol, whose conduction band lies too low. So three distorted starting structures were relaxed again at a k-point where that band lies 0.11 eV higher. The lowest structure that kept those electrons localised gave no such state back at the usual k-point, with its atoms held. A DX centre isn't ruled out.", "These further numbers aren't settled. A state at a charge of 0 isn't counted, since some of the charge is in a band. If it is counted, then by HSE06's own states, at +1 and 0, (+1/0) lies 0.21 eV inside the conduction band. The energy of so spread an electron depends on the cell. At its one k-point, the perfect crystal's lowest empty level lies 0.44 eV above the conduction-band bottom, and the electron gains up to 0.08 eV by exchange with itself.", "The remaining notes are on the crystal's structure and ground state.", "At its size, the gap in r²SCAN+rVV10 is typically 20 to 40% too narrow, by our tests, and can be under half the real one."]}, "run_times": {"this_property": ["Our DFT code, r²SCAN single point (18 atoms, 3×3×3 k-mesh): 14 s on 4 vCPUs (AMD EPYC).", "Our DFT code, r²SCAN single point (18 atoms, 80 k-points): 10 s on 16 vCPUs (AMD EPYC).", "Our DFT code, r²SCAN single point with band energies, 4 runs (18 atoms, 3×3×3 k-mesh): from 8 s (bands at 15 k-points) to 19 s (bands at 71 k-points) on 16 vCPUs (AMD EPYC), summing to 46 s.", "Our DFT code, r²SCAN single point with band energies (18 atoms, 36 k-points, bands at 4 k-points): 11 s on 4 vCPUs (AMD EPYC 9R45).", "Our DFT code, HSE06 single point with band energies (18 atoms, 36 k-points, bands at 4 k-points): 2.5 min on 32 vCPUs (AMD EPYC).", "Our DFT code, r²SCAN DFPT Γ-point phonons, permittivity and Born charges with their ground state (18 atoms, 48 k-points, further k-points of its own for the field's response): 9 s on one H100 GPU.", "pydefect, finite-size charge corrections, 11 runs: 2 s each on 4 vCPUs (AMD EPYC), summing to 22 s.", "Its runs, timed or not, include those on the perfect crystal, and the semilocal search for the defect's structures."]}}